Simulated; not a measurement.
{"reaction": "Zn(CF3)Cl → ZnCl + CF3", "what": "Loss of CF3 from chloro(trifluoromethyl)zinc as a radical, in the gas", "ligands": {"CF3": "trifluoromethyl"}, "about": "Each species is calculated as one uncharged molecule in vacuum, in its lowest form found, whatever its form in a real solid, liquid or vapour. Molecules are chosen to fill series, and some have never been made.", "series": ["Loss of CF3 from M(CF3)Cl as a radical, in the gas", "Loss of X from ZnClX as a radical, in the gas", "Loss of CF3 from Zn(CF3)Z as a radical, in the gas"], "method": {"program": "The DFT code, in Gaussian basis sets, with all electrons and scalar relativity (X2C).", "structures": "Shapes, conformers and spins were searched with the learned potential OrbMol-v2. The lowest few of each spin were then relaxed in PBE0-D3(BJ), which also gave the harmonic vibrations. That used x2c-TZVPPall on C and H, and the energies' basis on other atoms.", "energies": "Single points on those structures, each with a search for lower electronic states, in x2c-TZVPPall (quadruple zeta from K on) with added diffuse functions, and with no counterpoise correction. Open shells are unrestricted, and so is a singlet where that lowers it. Each species has the spin that is lowest in ωB97M-V, which is the main method. ωB97M(2) is a double hybrid.", "CCSD(T)": "On restricted Hartree–Fock orbitals, in x2c-TZVPPall, plus MP2's change on going to x2c-QZVPPall with added diffuse functions. Hf to Hg instead have cc-pwCVTZ-PP and cc-pwCVQZ-PP, with core potentials. The valence is correlated, with any shells just under it, and the rest is frozen. It isn't extrapolated to a complete basis.", "thermal_terms": "An ideal gas at 1 bar, of rigid rotors with PBE0-D3(BJ)'s unscaled harmonic vibrations. The entropy of modes under about 100 cm⁻¹ is damped by Grimme's formula. Only one conformer counts, so entropies and free energies of floppy molecules are rough. All the methods share these terms, and the spin–orbit shift.", "charges_and_bond_orders": "Intrinsic charges and spin populations come from the DFT code's own form of intrinsic atomic orbitals, and bond orders are Wiberg–Mayer indices in similar orbitals.", "spin_orbit_coupling": "Only degenerate radicals' first-order lowering is counted, from their PBE0 orbitals, or for a free atom from the DFT code's built-in PBE atom."}, "check_against_measurements": "Bonds like this one missed the check: ωB97M-V puts the first bonds of ZnEt2, CdMe2 and HgMe2 15 to 26% over their measured values, and CCSD(T) is high too. On 36 measured main-group bond enthalpies (nearly all to H, halogens or alkyls, and none of them to Ga or In), ωB97M-V is off by a mean of 10 kJ/mol (3.1%), and passes the marks that were set beforehand.", "check_of_the_search": "Of 139 random reactions that were searched again, with 2.5 times the effort and other random starts, 0 of 263 species and 2 of 32 saddles came out over 4 kJ/mol lower. The largest fall in a barrier was 41 kJ/mol (13%). The reaction enthalpies moved by a mean of 0.1 kJ/mol (0.04%). That leaves out 1 whose repeat hadn't ended.", "products_less_reactants": {"enthalpy_at_298_K_kJ_per_mol": {"ωB97M-V": 302.9, "PBE0-D3(BJ)": 278.1, "r²SCAN-D4": 276.7, "ωB97M(2)": 300.6, "CCSD(T)": 308.9}, "agreement": "The 5 values agree on its sign. They span 32 kJ/mol, or 11% of ωB97M-V's.", "its_parts_kJ_per_mol": {"ωB97M-V electronic energy": 306.3, "spin–orbit shift": 0.0, "PBE0-D3(BJ) zero-point energy": -4.2, "heating to 298 K": 0.8}, "PBE0-D3(BJ)_entropy_at_298_K_J_per_mol_K": 164, "ωB97M-V_Gibbs_energy_at_1_bar_kJ_per_mol": {"298 K": 254, "500 K": 220, "700 K": 186}, "D3(BJ)_dispersion's_part_of_PBE0's_value_kJ_per_mol": 4.0}, "the_broken_bond_in_PBE0-D3(BJ)": {"ligand": "CF3", "distances_Å": {"Zn–C": 1.965}, "bond_order": 0.55, "relaxed_force_constant_N_per_m": 214, "ligand's_intrinsic_charge_e": -0.54, "ligand's_Bader_charge_e": -0.44, "electronic_energy_to_part_the_unrelaxed_fragments_kJ_per_mol": 307, "their_relaxation_afterwards_kJ_per_mol": {"the rest": -3, "the ligand": -22}}, "ceilings_on_the_rate": {"method": "A rough ceiling, as no path was searched: the equilibrium constant, times the rate at which the two products would rejoin if every collision of hard spheres 5 Å across did so, and at most kT/h. A barrier to rejoining, a change of spin or the need to line up makes the real rate lower, perhaps by powers of ten. It's the forward rate alone, in the high-pressure limit, so a small molecule at a reactor's pressure can be far slower, and a surface far faster. The rates aren't checked against measurements, and an error of 10 kJ/mol changes one 8-fold at 300 °C. The methods share their entropies, whose error can be tenfold too, and isn't in the spread.", "200 °C": {"log10_of_the_rate_per_s": {"ωB97M-V": -15.0, "PBE0-D3(BJ)": -12.2, "r²SCAN-D4": -12.1, "ωB97M(2)": -14.7, "CCSD(T)": -15.6}, "spread_across_methods_in_powers_of_ten": 3.6, "in_ωB97M-V": {"set_by": "the products' parting", "ΔH_kJ_per_mol": 301, "log10_of_the_prefactor_of_exp(−ΔH/RT)_per_s": 18.3}}, "300 °C": {"log10_of_the_rate_per_s": {"ωB97M-V": -9.2, "PBE0-D3(BJ)": -6.9, "r²SCAN-D4": -6.8, "ωB97M(2)": -9.0, "CCSD(T)": -9.7}, "spread_across_methods_in_powers_of_ten": 2.9, "in_ωB97M-V": {"set_by": "the products' parting", "ΔH_kJ_per_mol": 300, "log10_of_the_prefactor_of_exp(−ΔH/RT)_per_s": 18.2}}, "400 °C": {"log10_of_the_rate_per_s": {"ωB97M-V": -5.1, "PBE0-D3(BJ)": -3.2, "r²SCAN-D4": -3.1, "ωB97M(2)": -4.9, "CCSD(T)": -5.6}, "spread_across_methods_in_powers_of_ten": 2.5, "in_ωB97M-V": {"set_by": "the products' parting", "ΔH_kJ_per_mol": 298, "log10_of_the_prefactor_of_exp(−ΔH/RT)_per_s": 18.1}}}, "species": [{"species": "Zn(CF3)Cl", "name": "chloro(trifluoromethyl)zinc", "formula": "CClF3Zn", "spin": "singlet", "starts_relaxed": {"by the learned potential": 24, "by DFT, until clearly higher": 3}, "in_PBE0-D3(BJ)": {"bonds_to_the_centre": [{"ligand": "CF3", "count": 1, "distances_Å": {"Zn–C": 1.965}, "bond_order": 0.55, "relaxed_force_constant_N_per_m": 214, "ligand's_intrinsic_charge_e": -0.54}, {"ligand": "Cl", "count": 1, "distances_Å": {"Zn–Cl": 2.07}, "bond_order": 0.46, "relaxed_force_constant_N_per_m": 266, "ligand's_intrinsic_charge_e": -0.7}], "angles_degrees": {"C–Zn–Cl": [180]}, "centre's_charge_e": {"intrinsic": 1.24, "Bader": 1.0}, "dipole_moment_D": 0.34, "highest_filled_level_eV": -9.3, "orbital_gap_eV": 8.02, "zero_point_energy_kJ_per_mol": 38.7, "entropy_at_298_K_J_per_mol_K": 344, "strongest_harmonic_infrared_bands_[cm⁻¹,km/mol]": [[224, 6], [468, 74], [730, 2], [1104, 463], [1174, 303]], "atoms_Å": "Zn 0.000 0.000 0.000; F -1.673 1.890 -1.148; C -0.833 1.777 -0.100; F 0.077 2.762 -0.232; F -1.554 2.067 1.001; Cl 0.879 -1.872 0.106"}}, {"species": "ZnCl", "name": "zinc monochloride", "formula": "ClZn", "spin": "doublet", "⟨S²⟩_in_ωB97M-V": 0.753, "starts_relaxed": {"by the learned potential": 8, "by DFT, until clearly higher": 1}, "in_PBE0-D3(BJ)": {"bonds_to_the_centre": [{"ligand": "Cl", "count": 1, "distances_Å": {"Zn–Cl": 2.141}, "bond_order": 0.5, "relaxed_force_constant_N_per_m": 191, "ligand's_intrinsic_charge_e": -0.76}], "centre's_charge_e": {"intrinsic": 0.76, "Bader": 0.58}, "centre's_intrinsic_spin_population": 0.76, "dipole_moment_D": 2.68, "highest_filled_level_eV": -6.67, "orbital_gap_eV": 3.07, "zero_point_energy_kJ_per_mol": 2.2, "entropy_at_298_K_J_per_mol_K": 244, "strongest_harmonic_infrared_bands_[cm⁻¹,km/mol]": [[376, 42]], "atoms_Å": "Zn 0.000 0.000 0.000; Cl 0.016 0.738 2.009"}}, {"species": "CF3", "name": "trifluoromethyl radical", "formula": "CF3", "smiles": "F[C](F)F", "spin": "doublet", "⟨S²⟩_in_ωB97M-V": 0.752}], "run_times": ["search over shapes, conformers and spins, with the learned potential OrbMol-v2, 3 runs (2 to 6 atoms): 13 to 27 s each on 4 vCPUs (AMD EPYC).", "PBE0-D3(BJ) relaxations and vibrations, in the DFT code, 3 runs (2 to 6 atoms): 14 to 282 s each on 4 vCPUs (AMD EPYC).", "single points in four functionals, with PBE0's charges and bond orders, in the DFT code, 3 runs (2 to 6 atoms): 10 to 56 s each on 4 vCPUs (AMD EPYC).", "CCSD(T) in a triple-zeta basis, and MP2 in a quadruple-zeta one, in the DFT code (6 atoms): 80 s on 8 vCPUs (AMD EPYC).", "CCSD(T) in a triple-zeta basis, and MP2 in a quadruple-zeta one, in the DFT code, 2 runs (2 to 4 atoms): 9 to 17 s each on 4 vCPUs (AMD EPYC).", "PBE0-D3(BJ) single points of the two unrelaxed fragments, in the DFT code (2 atoms): 6 s on 4 vCPUs (AMD EPYC)."]}